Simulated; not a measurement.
{"reaction": "Ti(OiPr)4 + NH3 → Ti(NH2)(OiPr)3 + iPrOH", "what": "Exchange of OiPr in tetraisopropoxotitanium (TTIP) with NH3, in the gas", "ligands": {"OiPr": "isopropoxo", "NH2": "amido"}, "about": "Each species is calculated as one uncharged molecule in vacuum, in its lowest form found, whatever its form in a real solid, liquid or vapour. Molecules are chosen to fill series, and some have never been made.", "series": ["Exchange of OiPr in M(OiPr)4 with NH3, in the gas", "Exchange of X in TiX4 with NH3, in the gas", "Exchange of OiPr in Ti(OiPr)4 with a co-reactant, in the gas"], "method": {"program": "The DFT code, in Gaussian basis sets, with all electrons and scalar relativity (X2C).", "structures": "Shapes, conformers and spins were searched with the learned potential OrbMol-v2. The lowest few of each spin were then relaxed in PBE0-D3(BJ), which also gave the harmonic vibrations. That used x2c-TZVPPall on C and H, and the energies' basis on other atoms.", "energies": "Single points on those structures, each with a search for lower electronic states, in x2c-TZVPPall (quadruple zeta from K on) with added diffuse functions, and with no counterpoise correction. Open shells are unrestricted, and so is a singlet where that lowers it. Each species has the spin that is lowest in ωB97M-V, which is the main method. ωB97M(2) is a double hybrid.", "thermal_terms": "An ideal gas at 1 bar, of rigid rotors with PBE0-D3(BJ)'s unscaled harmonic vibrations. The entropy of modes under about 100 cm⁻¹ is damped by Grimme's formula. Only one conformer counts, so entropies and free energies of floppy molecules are rough. All the methods share these terms, and the spin–orbit shift.", "charges_and_bond_orders": "Intrinsic charges and spin populations come from the DFT code's own form of intrinsic atomic orbitals, and bond orders are Wiberg–Mayer indices in similar orbitals.", "spin_orbit_coupling": "Only degenerate radicals' first-order lowering is counted, from their PBE0 orbitals, or for a free atom from the DFT code's built-in PBE atom."}, "check_against_measurements": "This reaction counts as unchecked, as the check had too few cases like it. On 30 measured exchange enthalpies (nearly all the mean, per ligand, of replacing all of a centre's halides, methyls or hydrides with HF or water), ωB97M-V is off by a mean of 5 kJ/mol (11%), and passes the marks that were set beforehand.", "check_of_the_search": "Of 139 random reactions that were searched again, with 2.5 times the effort and other random starts, 0 of 263 species and 2 of 32 saddles came out over 4 kJ/mol lower. The largest fall in a barrier was 41 kJ/mol (13%). The reaction enthalpies moved by a mean of 0.1 kJ/mol (0.04%). That leaves out 1 whose repeat hadn't ended.", "products_less_reactants": {"enthalpy_at_298_K_kJ_per_mol": {"ωB97M-V": 73.3, "PBE0-D3(BJ)": 74.3, "r²SCAN-D4": 76.8, "ωB97M(2)": 77.1}, "agreement": "The 4 values agree on its sign. They span 4 kJ/mol, or 5% of ωB97M-V's.", "its_parts_kJ_per_mol": {"ωB97M-V electronic energy": 76.1, "spin–orbit shift": 0.0, "PBE0-D3(BJ) zero-point energy": -0.5, "heating to 298 K": -2.2}, "PBE0-D3(BJ)_entropy_at_298_K_J_per_mol_K": 55, "ωB97M-V_Gibbs_energy_at_1_bar_kJ_per_mol": {"298 K": 57, "500 K": 43, "700 K": 28}, "D3(BJ)_dispersion's_part_of_PBE0's_value_kJ_per_mol": 13.9}, "barrier": {"path": "One step, in the reactant's spin, in which one molecule of the co-reactant binds to the centre, and passes a hydrogen to the leaving ligand's donor atom. No other mechanism was searched, and one may be faster. Any complex of the two reactants isn't calculated here. Where a Lewis acid meets a base such as NH3 or H2O, the barrier from their complex can be higher by 100 kJ/mol or more.", "search": "It's the lowest found in 48 tries with the learned potential OrbMol-v2, refined in PBE0-D3(BJ). Only the potential's own saddle, which lies close by, was followed downhill to both sides.", "check_against_measurements": "This kind of step is unchecked, as the check had no such case. A check on 9 measured activation energies (of β-hydride elimination from alkyls of B, Al and Ga, and of the decay of SiH4, Si2H6 and GeH4) missed its marks, as only 5 gave a saddle in PBE0. With ωB97M-V added for such saddles, 9 of the same cases give one, and ωB97M-V is off by a mean of 10 kJ/mol (6.3%), and most on Si2H6, whose saddle lies under its products. Its changes between like molecules are 83% off, and too few are clear for a verdict.", "notes": ["In enthalpy the saddle lies below the separate products, so parting those takes more than this barrier."], "from_the_separate_reactants_to_the_saddle_without_tunnelling": {"enthalpy_at_298_K_kJ_per_mol": {"ωB97M-V": 55.7, "PBE0-D3(BJ)": 52.1, "r²SCAN-D4": 47.2, "ωB97M(2)": 55.9}, "agreement": "The 4 values agree on its sign. They span 9 kJ/mol, or 16% of ωB97M-V's.", "its_parts_kJ_per_mol": {"ωB97M-V electronic energy": 64.1, "spin–orbit shift": 0.0, "PBE0-D3(BJ) zero-point energy": -3.8, "heating to 298 K": -4.7}, "PBE0-D3(BJ)_entropy_at_298_K_J_per_mol_K": -157, "ωB97M-V_Gibbs_energy_at_1_bar_kJ_per_mol": {"298 K": 102, "500 K": 134, "700 K": 164}, "D3(BJ)_dispersion's_part_of_PBE0's_value_kJ_per_mol": -9.3}, "saddle_in_PBE0-D3(BJ)": {"imaginary_wavenumber_cm⁻¹": 831, "breaking": [{"bond": "N–H", "length_Å": 1.363, "order": 0.38}, {"bond": "Ti–O", "length_Å": 2.131, "order": 0.34}], "forming": [{"bond": "O–H", "length_Å": 1.132, "order": 0.47}, {"bond": "Ti–N", "length_Å": 2.107, "order": 0.55}], "moving_hydrogen's_intrinsic_charge_e": 0.34, "centre's_intrinsic_charge_e": 1.5, "atoms_Å": "Ti 0.000 0.000 0.000; C -0.916 -3.456 2.010; C -1.356 -2.658 0.797; C -1.524 -3.533 -0.432; O -0.427 -1.648 0.547; H -1.652 -4.224 2.257; H -0.793 -2.800 2.872; H 0.041 -3.943 1.810; H -2.322 -2.181 1.020; H -2.282 -4.300 -0.262; H -1.826 -2.934 -1.293; H -0.580 -4.028 -0.672; C 0.364 4.080 -1.705; C 0.139 2.596 -1.908; C -0.902 2.312 -2.974; O -0.231 2.008 -0.675; H 1.111 4.248 -0.928; H -0.564 4.568 -1.397; H 0.712 4.551 -2.627; H 1.080 2.128 -2.215; H -1.867 2.742 -2.693; H -1.022 1.236 -3.111; H -0.603 2.746 -3.930; C 2.715 -1.799 -1.517; C 1.386 -1.491 -2.180; C 1.533 -1.229 -3.665; O 0.797 -0.363 -1.580; H 3.173 -2.685 -1.962; H 3.401 -0.957 -1.637; H 2.576 -1.980 -0.450; H 0.717 -2.349 -2.033; H 2.198 -0.379 -3.833; H 1.950 -2.101 -4.173; H 0.565 -0.999 -4.112; C 3.163 1.543 0.605; C 1.961 1.646 1.524; C 2.359 1.668 2.986; O 1.090 0.561 1.313; H 3.717 0.624 0.810; H 2.847 1.526 -0.439; H 3.834 2.392 0.750; H 1.415 2.567 1.284; H 2.998 2.528 3.199; H 2.904 0.757 3.243; H 1.474 1.729 3.621; N -2.006 0.642 0.029; H -1.300 1.689 -0.483; H -2.451 0.721 0.934; H -2.647 0.153 -0.583"}}, "rates": {"method": "Transition-state theory for this one path, with no tunnelling or recrossing, for a free precursor molecule in 100 Pa of the co-reactant. It's capped where the step or its reverse would outrun the collisions of hard spheres 5 Å across. Where the two bind by over about 90 kJ/mol, most of the precursor can be held as their complex, and reacts more slowly than this. It's the forward rate alone, in the high-pressure limit, so a small molecule at a reactor's pressure can be far slower, and a surface far faster. The rates aren't checked against measurements, and an error of 10 kJ/mol changes one 8-fold at 300 °C. The methods share their entropies, whose error can be tenfold too, and isn't in the spread.", "200 °C": {"log10_of_the_rate_per_s": {"ωB97M-V": -4.3, "PBE0-D3(BJ)": -3.9, "r²SCAN-D4": -3.4, "ωB97M(2)": -4.3}, "spread_across_methods_in_powers_of_ten": 1.0, "in_ωB97M-V": {"set_by": "the saddle", "ΔH_kJ_per_mol": 56, "log10_of_the_prefactor_of_exp(−ΔH/RT)_per_s": 1.9}}, "300 °C": {"log10_of_the_rate_per_s": {"ωB97M-V": -3.1, "PBE0-D3(BJ)": -2.8, "r²SCAN-D4": -2.3, "ωB97M(2)": -3.1}, "spread_across_methods_in_powers_of_ten": 0.8, "in_ωB97M-V": {"set_by": "the saddle", "ΔH_kJ_per_mol": 57, "log10_of_the_prefactor_of_exp(−ΔH/RT)_per_s": 2.1}}, "400 °C": {"log10_of_the_rate_per_s": {"ωB97M-V": -2.3, "PBE0-D3(BJ)": -2.0, "r²SCAN-D4": -1.6, "ωB97M(2)": -2.3}, "spread_across_methods_in_powers_of_ten": 0.7, "in_ωB97M-V": {"set_by": "the saddle", "ΔH_kJ_per_mol": 58, "log10_of_the_prefactor_of_exp(−ΔH/RT)_per_s": 2.3}}}, "species": [{"species": "Ti(OiPr)4", "name": "tetraisopropoxotitanium (TTIP)", "formula": "C12H28O4Ti", "spin": "singlet", "starts_relaxed": {"by the learned potential": 56, "by DFT, until clearly higher": 2}, "in_PBE0-D3(BJ)": {"bonds_to_the_centre": [{"ligand": "OiPr", "count": 4, "distances_Å": {"Ti–O": 1.792}, "bond_order": 0.98, "relaxed_force_constant_N_per_m": 344, "ligand's_intrinsic_charge_e": -0.37}], "angles_degrees": {"O–Ti–O": [108, 109, 110, 111]}, "centre's_charge_e": {"intrinsic": 1.48, "Bader": 2.32}, "dipole_moment_D": 1.73, "highest_filled_level_eV": -7.33, "orbital_gap_eV": 6.83, "zero_point_energy_kJ_per_mol": 1031.8, "entropy_at_298_K_J_per_mol_K": 687, "strongest_harmonic_infrared_bands_[cm⁻¹,km/mol]": [[626, 299], [1033, 577], [1175, 992], [1192, 406], [3129, 300]], "atoms_Å": "Ti 0.000 0.000 0.000; C -1.862 -3.023 0.758; C -2.476 -1.800 0.104; C -2.776 -2.026 -1.366; O -1.633 -0.690 0.260; H -2.532 -3.881 0.680; H -1.664 -2.831 1.813; H -0.916 -3.273 0.273; H -3.416 -1.559 0.619; H -3.481 -2.850 -1.496; H -3.209 -1.130 -1.812; H -1.857 -2.272 -1.905; C -1.978 2.315 -1.919; C -0.645 1.803 -2.430; C -0.793 0.951 -3.676; O 0.007 1.066 -1.431; H -1.836 2.925 -1.026; H -2.628 1.476 -1.659; H -2.476 2.921 -2.678; H -0.002 2.662 -2.665; H -1.430 0.089 -3.467; H 0.180 0.590 -4.010; H -1.245 1.527 -4.486; C 3.101 -0.879 -1.675; C 2.093 -1.902 -1.184; C 1.335 -2.549 -2.328; O 1.195 -1.304 -0.287; H 3.828 -1.343 -2.345; H 2.588 -0.080 -2.215; H 3.637 -0.438 -0.834; H 2.626 -2.684 -0.627; H 0.795 -1.788 -2.896; H 2.019 -3.064 -3.005; H 0.615 -3.275 -1.948; C 0.696 3.345 1.372; C 1.264 2.027 1.865; C 2.691 1.812 1.394; O 0.444 0.967 1.453; H 0.702 3.369 0.280; H -0.332 3.468 1.716; H 1.288 4.185 1.740; H 1.254 2.027 2.963; H 3.351 2.590 1.784; H 2.736 1.841 0.302; H 3.061 0.842 1.730"}}, {"species": "NH3", "name": "ammonia", "formula": "H3N", "smiles": "N", "spin": "singlet"}, {"species": "Ti(NH2)(OiPr)3", "name": "amidotriisopropoxotitanium", "formula": "C9H23NO3Ti", "spin": "singlet", "starts_relaxed": {"by the learned potential": 48, "by DFT, until clearly higher": 2}, "in_PBE0-D3(BJ)": {"bonds_to_the_centre": [{"ligand": "NH2", "count": 1, "distances_Å": {"Ti–N": 1.897}, "bond_order": 1.01, "relaxed_force_constant_N_per_m": 320, "ligand's_intrinsic_charge_e": -0.36}, {"ligand": "OiPr", "count": 2, "distances_Å": {"Ti–O": 1.793}, "bond_order": 0.97, "relaxed_force_constant_N_per_m": 341, "ligand's_intrinsic_charge_e": -0.37}, {"ligand": "OiPr", "count": 1, "distances_Å": {"Ti–O": 1.781}, "bond_order": 1.01, "relaxed_force_constant_N_per_m": 363, "ligand's_intrinsic_charge_e": -0.35}], "angles_degrees": {"N–Ti–O": [106, 110], "O–Ti–O": [108, 109, 114]}, "centre's_charge_e": {"intrinsic": 1.47, "Bader": 2.29}, "dipole_moment_D": 1.13, "highest_filled_level_eV": -6.92, "orbital_gap_eV": 6.28, "zero_point_energy_kJ_per_mol": 837.9, "entropy_at_298_K_J_per_mol_K": 631, "strongest_harmonic_infrared_bands_[cm⁻¹,km/mol]": [[697, 187], [1036, 461], [1166, 300], [1173, 372], [1190, 208]], "atoms_Å": "Ti 0.000 0.000 0.000; N -1.676 -0.212 0.862; H -1.898 0.103 1.795; H -2.453 -0.732 0.481; C 1.502 -1.996 2.691; C 2.236 -0.970 1.848; C 3.149 -1.621 0.825; O 1.318 -0.123 1.210; H 2.207 -2.618 3.246; H 0.840 -1.501 3.402; H 0.896 -2.644 2.053; H 2.843 -0.339 2.509; H 3.651 -0.861 0.225; H 3.908 -2.232 1.317; H 2.567 -2.261 0.158; C 1.639 -0.903 -3.052; C 0.378 -1.610 -2.594; C 0.503 -3.118 -2.671; O 0.067 -1.242 -1.275; H 2.488 -1.215 -2.440; H 1.526 0.178 -2.957; H 1.858 -1.141 -4.095; H -0.458 -1.290 -3.232; H 1.333 -3.459 -2.048; H 0.688 -3.438 -3.698; H -0.411 -3.597 -2.318; C 0.091 3.819 -1.682; C -0.738 2.595 -1.347; C -1.426 2.020 -2.571; O 0.093 1.631 -0.756; H -0.536 4.610 -2.098; H 0.585 4.200 -0.787; H 0.859 3.564 -2.415; H -1.508 2.876 -0.614; H -2.020 1.144 -2.301; H -2.091 2.756 -3.027; H -0.683 1.718 -3.314"}}, {"species": "iPrOH", "name": "isopropanol", "formula": "C3H8O", "smiles": "CC(C)O", "spin": "singlet"}], "run_times": ["search over shapes, conformers and spins, with the learned potential OrbMol-v2, 4 runs (4 to 45 atoms): 11 to 1,999 s each on 4 vCPUs (AMD EPYC, Intel Xeon).", "PBE0-D3(BJ) relaxations and vibrations, in the DFT code, 2 runs (37 to 45 atoms): 427 to 665 s each on 16 vCPUs (AMD EPYC).", "single points in four functionals, with PBE0's charges and bond orders, in the DFT code, 2 runs (37 to 45 atoms): 181 to 293 s each on 16 vCPUs (AMD EPYC).", "PBE0-D3(BJ) relaxations and vibrations, in the DFT code, 2 runs (4 to 12 atoms): 7 to 21 s each on 4 vCPUs (AMD EPYC).", "single points in four functionals, with PBE0's charges and bond orders, in the DFT code, 2 runs (4 to 12 atoms): 15 to 40 s each on 4 vCPUs (AMD EPYC).", "search for the saddle point, with the learned potential OrbMol-v2 (49 atoms): 3,021 s on 4 vCPUs (AMD EPYC).", "PBE0-D3(BJ) saddle search and vibrations, in the DFT code (49 atoms): 264 s on 32 vCPUs (AMD EPYC).", "single points in four functionals, with PBE0's charges and bond orders, in the DFT code (49 atoms): 176 s on 32 vCPUs (AMD EPYC)."]}